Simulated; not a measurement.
{"formula": "HfNb2C3", "space_group": "P-3m1", "property": "relaxed structure and formation energy", "method": {"name": "r²SCAN", "program": "dft", "known_error": "On alloys and other crystals with few anions or none in our tests, it missed measured formation enthalpies by 0.05 eV per atom and volumes by 1.5% on average. Its competing phases and elements may have used any of our builds. Put on one zero, their energies agreed within 0.13 meV per atom in nine of ten, but about one magnetic run in fifty ended in another state."}, "notes": ["A learned potential took the relaxation's first steps, and DFT finished it. No distortion of lower symmetry was looked for, except any that an order of spins or orbitals brings, so the crystal may be unstable against one.", "The values with spin–orbit coupling rest on a further run, with no atom moved. All the others leave it out.", "The hull is built from a list of measured and predicted phases of these elements, in the same method. Most of those were relaxed by a learned potential and then loosely by DFT, which in a few left the potential's cell as it was.", "In our tests the cohesive energies of 22 transition metals missed by 0.4 eV per atom on average, and a compound carries its elements' errors in proportion.", "The states at the Fermi level are averaged over about 0.1 eV.", "A label such as C1 counts that element's sites, in the structure's order.", "The formation energy is relative to hcp Hf, bcc Nb and graphite.", "Our list of phases has no other structure of this formula, so none was compared."], "structure": {"cell": {"a": 3.206, "c": 7.841}, "sites": [["Hf", "1a", 0, 0, 0], ["Nb", "2d", "1/3", "2/3", 0.3399], ["C", "1b", 0, 0, 0.5], ["C", "2d", "1/3", "2/3", 0.828]], "relaxed_in": "r²SCAN", "before_relaxation": {"source": "a calculated one from the Open Quantum Materials Database", "space_group": "P-3m1", "cell": {"a": 3.217, "c": 7.858}, "sites": [["Hf", "1a", 0, 0, 0], ["Nb", "2d", "1/3", "2/3", 0.3398], ["C", "1b", 0, 0, 0.5], ["C", "2d", "1/3", "2/3", 0.8287]]}}, "values": {"formation_energy_eV_per_atom": -0.803, "energy_above_hull_meV_per_atom": 0, "cohesive_energy_eV_per_atom": 7.81, "band_gap_eV": 0.0, "states_at_fermi_level_per_eV_per_atom": 0.26, "unenhanced_sommerfeld_coefficient_mJ_per_K2_per_mol_of_atoms": 0.6, "density_g_per_cm3": 9.52, "volume_Å3_per_atom": 11.63, "magnetic_order": "none", "formation_energy_with_spin_orbit_eV_per_atom": -0.803, "band_gap_with_spin_orbit_eV": 0.0, "states_at_fermi_level_with_spin_orbit_per_eV_per_atom": 0.26, "dimensions_of_bonding": 3, "is_polar": false, "nearest_neighbours_Å": {"Nb–C": 2.24, "Hf–C": 2.29}, "neighbours": {"Hf": "6 C at 2.29 Å, 6 Hf at 3.21 Å and 6 Nb at 3.25 Å [HfC₆ octahedron]", "Nb": "6 C (3 at 2.24 and 3 at 2.27 Å), 9 Nb (3 at 3.12 and 6 at 3.21 Å) and 3 Hf at 3.25 Å [NbC₆ octahedron]", "C1": "6 Nb at 2.24 Å", "C2": "3 Nb at 2.27 Å and 3 Hf at 2.29 Å"}, "lowest_mixture_of_other_formulas": [{"formula": "HfNbC2", "space_group": "R-3m", "share_of_atoms": 0.667, "formation_energy_eV_per_atom": -0.88, "structure_is_from": "the Materials Project"}, {"formula": "Nb6C5", "space_group": "C2/m", "share_of_atoms": 0.306, "formation_energy_eV_per_atom": -0.699, "structure_is_from": "the Materials Project"}, {"formula": "C", "share_of_atoms": 0.028}], "energy_above_that_mixture_meV_per_atom": -3}, "notes_on_the_results": {"notes": ["Through its 6 C, Hf shares edges with 6 Hf and 6 Nb, and corners with 6 Nb. Through its 6 C, Nb shares edges with 3 Hf and 9 Nb, and corners with 3 Hf and 3 Nb (Nb–C–Nb 180°).", "No lower state came from starting with parallel spins.", "Its electrons could fill whole bands, but these overlap the next by at least 1.96 eV."]}, "run_times": {"relaxation_and_ground_state": ["The learned potential PET-MAD, first guess at the structure, which DFT may not use (6 atoms): 14 s on 4 vCPUs (AMD EPYC).", "r²SCAN single point, 5 runs (6 atoms): from 4 s (144 k-points, spin-polarised) to 10 s (605 k-points, spin-polarised, light settings) on 4 vCPUs, summing to 31 s.", "r²SCAN relaxation, 2 runs (6 atoms): 12 s (1,125 k-points, 5 steps) and 31 s (576 k-points, 6 steps) on 4 vCPUs.", "r²SCAN single point with band energies (6 atoms, 576 k-points, bands at 323 k-points): 15 s on 4 vCPUs (Intel Xeon Platinum 8488C).", "r²SCAN single point with density of states (6 atoms, 243 k-points, 1,944-point k-mesh for the density of states): 8 s on 4 vCPUs (Intel Xeon 6975P-C).", "r²SCAN+SOC single point with density of states (6 atoms, 243 k-points, 1,944-point k-mesh for the density of states): 20 s on 4 vCPUs (Intel Xeon 6975P-C).", "Together these used 8.7 vCPU-minutes."]}}